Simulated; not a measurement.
{"formula": "Ca2Cu3O5", "space_group": "Immm", "property": "magnetic ground state among collinear orders", "method": {"name": "r²SCAN", "program": "dft", "known_error": "On insulators without a U in our tests, it told rightly whether a magnet has a net moment or is an antiferromagnet in 124 of 135, missed measured ordered moments by 0.4 μB on average, and gave an order to 9 of 22 that really have none. Its competing phases and elements may have used one too. Put on one zero, their energies agreed within 0.13 meV per atom in nine of ten, but about one magnetic run in fifty ended in another state."}, "notes": ["The moments are spins alone, and a site's is that within a sphere whose radius is about 0.4 of its atom's shortest bond.", "A label such as Cu1 counts that element's sites, in the structure's order."], "caution": "Some of these results are doubtful; see the notes after them.", "values": {"magnetic_order": "antiferromagnetic", "kind_of_order_is_decided_in_this_method": true, "net_moment_μB_per_formula_unit": 0.0, "site_moments_μB": {"Cu1": [0.45, -0.45], "Cu2": [0.53, -0.53]}, "list_of_orders": [{"order": "the ground state's order (spins opposed in half of the Cu2–Cu2 pairs at 2.91 Å, all of the Cu1–Cu1 pairs at 3.16 Å, all at 3.84 Å, all of the Cu2–Cu2 pairs at 3.84 Å, all of the Cu1–Cu2 pairs at 3.86 Å and half at 5.92 Å)", "energy_meV_per_magnetic_atom": -90}, {"order": "spins opposed in half of the Cu2–Cu2 pairs at 2.91 Å, none of the Cu1–Cu1 pairs at 3.16 Å, all at 3.84 Å, all of the Cu2–Cu2 pairs at 3.84 Å, all of the Cu1–Cu2 pairs at 3.86 Å and half at 5.92 Å", "energy_meV_per_magnetic_atom": -86}, {"order": "spins opposed in half of the Cu2–Cu2 pairs at 2.91 Å, all of the Cu1–Cu1 pairs at 3.16 Å, none at 3.84 Å, none of the Cu2–Cu2 pairs at 3.84 Å, none of the Cu1–Cu2 pairs at 3.86 Å and half at 5.92 Å (0.2 μB on only 2/3 of the Cu)", "energy_meV_per_magnetic_atom": -7.6}, {"order": "parallel spins (0.2 μB on only 2/3 of the Cu)", "energy_meV_per_magnetic_atom": 0}]}, "structure": {"cell": {"a": 3.154, "b": 3.844, "c": 18.49}, "sites": [["Ca", "4i", 0, 0, 0.3965], ["Cu", "2a", 0, 0, 0], ["Cu", "4i", 0, 0, 0.2087], ["O", "2d", 0.5, 0, 0.5], ["O", "4i", 0, 0, 0.1031], ["O", "4j", 0.5, 0, 0.2904]], "relaxed_in": "r²SCAN", "starting_structure": "a calculated one from the Open Quantum Materials Database"}, "ground_state": {"method": "r²SCAN", "program": "dft", "energy_above_hull_meV_per_atom": 62}, "notes_on_the_results": {"notes": ["By their coarse meshes of k-points, the list's energies can be several meV off.", "Another structure of this formula, one built by analogy in space group Cmmm, lies 34 meV per atom below the crystal.", "Spins are opposed in half of the Cu2–Cu2 pairs at 2.92 Å and in all of the Cu1–Cu1 pairs at 3.15 Å. The pairs that O bridges at over 140° are Cu–O–Cu at 3.85 Å (179 to 180°), all opposed.", "This is the lowest state found from 11 collinear starts. The list's distances and energies, per Cu, are from rougher runs with fewer k-points, on the structure relaxed from parallel spins. With the two compared states relaxed and with the full k-points, this state lies 91 meV per Cu below parallel spins. The list leaves out further states, from −1.2 up. In the list, the states at −7.6 and 0 are metals.", "Without a U, the gap in r²SCAN of a compound with moments on an open d shell can be several times too narrow."]}}